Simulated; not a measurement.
{"formula": "La2ScAl3", "space_group": "R-3m", "property": "orbital make-up of the electronic states", "method": {"name": "r²SCAN, with Löwdin's projections of the states", "program": "our DFT code", "known_error": "In our tests on 61 crystals, our DFT code and VASP agreed within 0.05 eV on a centre and 1 point on a share nine times in ten, but another choice of orbitals often changes a share by 10 to 60% of itself, and typically moves a centre by 0.1 eV, or by 0.3 for an early metal's d and 0.7 for a metal's p."}, "notes": ["Our DFT code projects the states on free atoms' orbitals, made orthogonal by Löwdin's method, and our own script averages over energy, so counts and shares are approximate.", "A shell's centre is the mean energy of the middle 80% of its filled states, over all its element's atoms, and its marks are the means around their 10% and 90% points. Its count includes its share of the bonds, so a formally empty shell has one too.", "Energies are from the Fermi level, and states are counted down to −12 eV, or −17 for La 5d, Sc 3d and Al 3p. A shell may have gaps between its marks, so its centre is a mean and needn't be a level. Weight in a distant band can pull a mark far out, and the centre too.", "Densities of states are of both spins, and are converged to about 5%, except beside narrow peaks and in dips. Those at the Fermi level are averaged over about 0.1 eV, so beside a steep edge they take in its tail.", "The rest of the states lies in shells that aren't named, such as most elements' outer s, or in no orbital, as between the atoms. Most metals' empty p shells aren't projected on, so their neighbours' counts and shares take in part of that weight.", "The d shells of La and Sc are wide enough to take in part of the neighbours' states, so their weight in the filled states and at the Fermi level can be too high.", "The f shell of La is empty in the free atom, so its count is mixed in from other states, and its weight in the filled states and at the Fermi level depends much on the projection."], "structure": {"cell": {"a": 5.97, "c": 14.214}, "sites": [["La", "6c", 0, 0, 0.3757], ["Sc", "3a", 0, 0, 0], ["Al", "9d", 0.5, 0, 0.5]], "relaxed_in": "r²SCAN", "starting_structure": "a calculated one from the Alexandria database"}, "values": {"filled_shells": {"La 5d": {"electrons_per_atom": 2.3, "centre_eV": -1.69, "lower_mark_eV": -4.8, "upper_mark_eV": -0.4}, "La 4f": {"electrons_per_atom": 0.1, "centre_eV": -1.06, "lower_mark_eV": -3.2, "upper_mark_eV": -0.2}, "Sc 3d": {"electrons_per_atom": 1.7, "centre_eV": -1.21, "lower_mark_eV": -4.0, "upper_mark_eV": -0.2}, "Al 3p": {"electrons_per_atom": 2.2, "centre_eV": -2.08, "lower_mark_eV": -5.4, "upper_mark_eV": -0.5}}, "states_at_the_fermi_level_per_eV_per_atom": 0.47, "mean_states_per_eV_per_atom_in_ranges_from_the_fermi_level": {"−1.5 to 0 eV": 0.8, "−0.3 to 0 eV": 0.51, "0 to 0.3 eV": 0.72, "0 to 1.5 eV": 0.96}, "shares_at_the_fermi_level_percent": {"La 5d": 32, "Sc 3d": 30, "Al 3p": 20, "La 4f": 6, "the rest": 12}, "states_at_the_fermi_level_per_eV_per_atom_of_its_element": {"La 5d": 0.45, "La 4f": 0.082, "Sc 3d": 0.85, "Al 3p": 0.19}}, "ground_state": {"method": "r²SCAN", "program": "our DFT code", "energy_above_hull_meV_per_atom": 7, "magnetic_order": "none"}, "notes_on_the_results": {"notes": ["Within 1.5 eV of the Fermi level the density of states, per eV and atom and averaged over about 0.1 eV, is highest (1.28) at +0.80 eV. Within 1.5 eV of the Fermi level it is lowest (0.46) at −0.05 eV."]}, "run_times": {"this_property": ["Our DFT code, r²SCAN single point with density of states (6 atoms, 7×7×7 k-mesh, 14×14×14 k-mesh for the density of states): 9 s on 16 vCPUs (AMD EPYC)."]}}